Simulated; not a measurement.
{"formula": "HgCdSeS", "space_group": "R3m", "property": "point defect", "of": {"defect": "F on S's site"}, "method": {"name": "HSE06 supercell at one k-point, with the atoms held where r²SCAN+rVV10 left them after a search in PBEsol, and corrected for its size", "program": "VASP 6.6.1, with our DFT code for the band gap and the permittivities, and pydefect 0.10.1 for the correction"}, "notes": ["A shallow level's depth isn't the hybrid's own, since the model takes its mass and permittivity from the study in r²SCAN.", "The remaining notes are on the crystal's structure and ground state.", "The ground state's two gaps alone don't show whether spin–orbit coupling has inverted the bands."], "caution": "Some of these results are doubtful; see the notes after them.", "structure": {"cell": {"a": 4.239, "c": 20.782}, "sites": [["Hg", "3a", 0, 0, 0], ["Cd", "3a", 0, 0, 0.4917], ["Se", "3a", 0, 0, 0.6192], ["S", "3a", 0, 0, 0.1227]], "relaxed_in": "r²SCAN+rVV10", "starting_structure": "a calculated one from the Alexandria database"}, "values": {"host_band_gap_eV": 0.69, "stable_charges": [1, 0], "transition_levels": [{"charges": "+1/0", "above_valence_band_eV": 0.69, "below_conduction_band_eV": 0.0, "kind": "shallow donor"}]}, "ground_state": {"method": "r²SCAN+rVV10", "program": "our DFT code", "energy_above_hull_meV_per_atom": 37, "magnetic_order": "none"}, "notes_on_the_results": {"notes": ["Charges from +1 to −1 were calculated, in a supercell of 48 atoms whose images lie 11.2 Å apart. There, at one mean-value k-point, away from Γ, VASP relaxed 13 defect structures with PBEsol, and then, with r²SCAN+rVV10, the best at each charge that the defect held. A relaxation stops, often at its first step in the second functional, once it is predicted to gain under 4 meV more in the first or 8 meV in the second, and that gain is counted. One that runs out of steps may have up to 50 meV left. The size correction (after Kumagai and Oba) uses a static permittivity of 13.1 to 15.6 by axis, from our DFT code's perturbation theory with r²SCAN. That functional gives this crystal a direct gap of only 0.21 eV, so the permittivity is a rough one, from a coarse k-mesh that avoids the points of high symmetry.", "VASP then ran HSE06 on three of the defect's structures and on the perfect cell, with the atoms held. Those are the states that were stable in r²SCAN or might become so, and the hybrid hasn't tested any other charge. The valence-band top is the perfect cell's highest level, moved by r²SCAN's step from its k-point to the true top, and the gap of 0.7 eV is HSE06's by our DFT code. These values leave out spin–orbit coupling, which narrows the ground state's gap by 0.08 eV.", "As the Fermi level rises through the gap, the defect's charge goes from +1 to 0. (+1/0) is shallow: no deeper state of its electron was found, and a hydrogen-like model with a calculated band mass of 0.07 free-electron masses binds it by under 0.01 eV. No negative state was found to be stable in the gap (though the crossing (+1/−1) lies only 0.41 eV inside the conduction band).", "Counting from the valence-band top, the study from r²SCAN+rVV10's energies, in the same gap, has (+1/0) shallow, under 0.01 eV from the conduction-band bottom by a hydrogen-like model.", "At a charge of +1, it has 2 Cd at 2.22 Å, where S had 1 Hg at 2.55 Å and 3 Cd at 2.56 Å (of which 1 Hg is now 3.39 Å away and 1 Cd is now 3.68 Å away), and lies 0.6 Å off the site.", "In HSE06 some of the charge is in a band at a charge of 0, so that state is left out.", "These further numbers aren't settled. A state at a charge of 0 isn't counted, since some of the charge is in a band. If it is counted, then by HSE06's own states, at +1, 0 and −1, (+1/0) lies 0.88 eV inside the conduction band. The energy of so spread an electron depends on the cell. At its one k-point, the perfect crystal's lowest empty level lies 1.16 eV above the conduction-band bottom, and the electron gains up to 0.10 eV by exchange with itself.", "With so narrow a gap in r²SCAN the bands are far from parabolic, so the band mass is rough, and so is a shallow level's depth. Only the nearest neighbours are listed, so longer bonds may be left out.", "The remaining notes are on the crystal's structure and ground state.", "In r²SCAN+rVV10, a gap as narrow as this crystal's is often half the real one, or less."], "on_the_method": {"known_error": "Twenty donors' levels were 0.13 eV from measured ones on average, but the eight deeper than 0.1 eV were 0.3 off and the worst 1.2."}}, "run_times": {"this_property": ["Our DFT code, r²SCAN single point, 2 runs (4 atoms): 6 s (108 k-points) and 12 s (392 k-points) on 4 vCPUs (AMD EPYC).", "Our DFT code, r²SCAN single point with band energies, 4 runs (4 atoms, 242 k-points): from 7 s (bands at 12 k-points) to 20 s (bands at 150 k-points) on 4 vCPUs (AMD EPYC), summing to 45 s.", "Our DFT code, HSE06 single point with band energies, 2 runs (4 atoms, 196 k-points): 29 s (bands at 1 k-point) and 58 s (bands at 3 k-points) on 16 vCPUs (AMD EPYC).", "Our DFT code, r²SCAN single point with band energies (4 atoms, 196 k-points, bands at 4 k-points): 8 s on 4 vCPUs (Intel Xeon Platinum 8488C).", "Our DFT code, r²SCAN DFPT permittivity and Born charges with their ground state (4 atoms, 108 k-points): 4.6 min on 4 vCPUs (Intel Xeon Platinum 8259CL).", "Our DFT code, r²SCAN DFPT Γ-point phonons with their ground state (4 atoms, 108 k-points): 3.9 min on 4 vCPUs (Intel Xeon 6975P-C).", "pydefect, finite-size charge corrections, 13 runs: 2 to 3 s each on 4 vCPUs (AMD EPYC), summing to 36 s.", "Its runs, timed or not, include those on the perfect crystal, and the semilocal search for the defect's structures."]}}